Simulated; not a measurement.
{"formula": "LiSO3F", "space_group": "C2/m", "property": "phonon spectrum", "method": {"name": "harmonic phonons by finite displacements in r²SCAN+rVV10", "program": "The DFT code for the forces and phonopy 4.13 for the dynamical matrices, with our own scripts for the force constants, their interpolation and the sums", "known_error": "In our tests of r²SCAN on insulators without moments, the highest optical frequency at Γ, without any longitudinal shift, was typically 1.3% from the measured one (91 crystals) and the entropy at 298 K 1.2% (62), with nine in ten within about 6 and 4%, but one soft polar mode was 30% too low. Those tests had phonopy's usual interpolation, and not this one, which hasn't been tested against measurement. It's least sure for the softest sound waves, which it can make too stiff or too soft, and so for the displacements, above all in layers, chains or molecules."}, "notes": ["The force constants are from frozen waves at 9 distinct wavevectors, on a superlattice that is at least 14 Å across. One further wave was calculated apart, and the interpolation doesn't use it.", "The LO–TO splitting is from Born charges and ε∞ found by perturbation theory with r²SCAN.", "The optical frequencies at Γ are without the shift of the longitudinal modes.", "The sums over the modes are given whether or not the crystal survives to each temperature, and leave out anharmonicity and thermal expansion.", "An instability between the calculated wavevectors could be missed, as could a weak one to a uniform strain.", "The Debye temperature is that of a Debye spectrum with the same mean frequency, and can lie far from the usual one, which rests on the sound waves.", "Wavevectors q are in the reciprocal axes of the conventional cell.", "The remaining notes are on the crystal's structure and ground state.", "The gap in r²SCAN+rVV10 is typically 20 to 30% too narrow, by our tests."], "caution": "Some of these results are doubtful; see the notes after them.", "values": {"has_imaginary_modes": null, "highest_frequency_cm-1": 1413, "optical_frequencies_at_gamma_cm-1": [21, 99, 108, 114, 115, 121, 127, 138, 156, 298, 310, 367, 378, 387, 392, 441, 445, 455, 467, 548, 554, 584, 602, 603, 638, 761, 778, 1097, 1104, 1256, 1273, 1334, 1338], "highest_longitudinal_frequency_at_gamma_cm-1": 1413, "frequencies_at_zone_boundary_cm-1": {"q = (1, 0, 1/2)": [15, 54, 68, 91, 106, 114, 123, 125, 132, 137, 145, 178, 304, 314, 368, 372, 394, 413, 422, 448, 462, 465, 552, 553, 574, 594, 630, 633, 811, 820, 1105, 1108, 1274, 1297, 1334, 1344], "q = (1, 0, 0)": [39, 62, 73, 99, 102, 107, 116, 116, 120, 132, 146, 176, 302, 319, 369, 369, 396, 414, 428, 443, 496, 502, 550, 552, 578, 586, 615, 644, 766, 769, 1099, 1105, 1247, 1308, 1341, 1383], "q = (1/2, 1/2, 0)": [42, 56, 76, 80, 82, 102, 108, 120, 124, 138, 144, 152, 304, 323, 376, 380, 410, 412, 424, 446, 465, 469, 550, 553, 586, 590, 625, 644, 766, 771, 1101, 1104, 1278, 1281, 1331, 1394], "q = (1/2, 1/2, 1/2)": [44, 69, 70, 83, 92, 105, 107, 115, 121, 130, 150, 163, 307, 323, 379, 380, 392, 407, 425, 444, 463, 472, 553, 553, 582, 592, 624, 634, 806, 820, 1102, 1113, 1269, 1276, 1338, 1346], "q = (0, 0, 1/2)": [59, 65, 70, 83, 95, 97, 105, 106, 108, 121, 128, 146, 306, 341, 366, 380, 396, 404, 451, 454, 463, 465, 554, 565, 592, 593, 612, 630, 789, 845, 1107, 1128, 1258, 1267, 1333, 1334]}, "dispersion_cm-1": {"(ζ, 0, 0)": {"ζ = 0": [0, 0, 0, 20, 99, 108, 115, 115, 121, 127, 138, 156, 298, 354, 367, 378, 387, 396, 445, 455, 467, 495, 550, 554, 584, 602, 603, 638, 761, 778, 1102, 1104, 1273, 1334, 1338, 1342], "ζ = 1/2*": [34, 42, 58, 76, 104, 106, 115, 119, 130, 131, 134, 152, 301, 333, 365, 377, 394, 410, 432, 458, 468, 495, 549, 554, 585, 595, 608, 641, 763, 774, 1101, 1104, 1261, 1315, 1342, 1367], "ζ = 1": [39, 62, 73, 99, 102, 107, 116, 116, 120, 132, 146, 176, 302, 319, 369, 369, 396, 414, 428, 443, 496, 502, 550, 552, 578, 586, 615, 644, 766, 769, 1099, 1105, 1247, 1308, 1341, 1383]}, "(0, ζ, 0)": {"ζ = 0": [0, 0, 0, 20, 99, 108, 114, 120, 121, 127, 138, 159, 298, 310, 378, 387, 388, 392, 441, 445, 455, 517, 548, 554, 584, 603, 619, 638, 761, 778, 1097, 1104, 1256, 1273, 1334, 1413], "ζ = 1/2*": [30, 46, 78, 85, 91, 97, 111, 114, 119, 130, 145, 162, 299, 316, 380, 382, 394, 406, 428, 445, 455, 511, 549, 553, 579, 589, 631, 637, 765, 772, 1098, 1104, 1253, 1300, 1325, 1403], "ζ = 1": [39, 62, 73, 99, 102, 107, 116, 116, 120, 132, 146, 176, 302, 319, 369, 369, 396, 414, 428, 443, 496, 502, 550, 552, 578, 586, 615, 644, 766, 769, 1099, 1105, 1247, 1308, 1341, 1383]}, "(0, 0, ζ)": {"ζ = 0": [0, 0, 0, 20, 99, 108, 114, 115, 121, 127, 138, 156, 298, 336, 367, 378, 387, 406, 445, 455, 463, 467, 554, 565, 585, 602, 603, 638, 761, 842, 1104, 1130, 1257, 1273, 1334, 1338], "ζ = 1/4*": [31, 44, 55, 58, 88, 105, 109, 116, 120, 128, 140, 142, 302, 338, 368, 379, 391, 405, 447, 455, 462, 465, 554, 568, 587, 599, 606, 634, 776, 843, 1105, 1130, 1258, 1270, 1333, 1336], "ζ = 1/2": [59, 65, 70, 83, 95, 97, 105, 106, 108, 121, 128, 146, 306, 341, 366, 380, 396, 404, 451, 454, 463, 465, 554, 565, 592, 593, 612, 630, 789, 845, 1107, 1128, 1258, 1267, 1333, 1334]}}, "density_of_states": {"bin_width_cm-1": 100, "percent_of_modes": [14, 20, 0, 14, 14, 11, 6, 3, 2, 0, 1, 5, 5, 6, 0]}, "mean_frequency_cm-1": 495, "mean_frequency_by_element_cm-1": {"Li": 390, "S": 688, "O": 514, "F": 350}, "debye_temperature_of_the_mean_frequency_K": 950, "widest_gap_cm-1": 252, "branch_groups": [{"branches": 12, "range_cm-1": [0, 178], "kinetic_energy_percent": {"O": 58, "F": 23, "S": 16}}, {"branches": 10, "range_cm-1": [298, 517], "kinetic_energy_percent": {"Li": 52, "O": 33, "F": 14}}, {"branches": 6, "range_cm-1": [548, 645], "kinetic_energy_percent": {"O": 60, "S": 19, "F": 15}}, {"branches": 2, "range_cm-1": [761, 845], "kinetic_energy_percent": {"F": 48, "S": 42}}, {"branches": 2, "range_cm-1": [1097, 1134], "kinetic_energy_percent": {"O": 87, "S": 12}}, {"branches": 4, "range_cm-1": [1247, 1413], "kinetic_energy_percent": {"O": 56, "S": 43}}], "zero_point_energy_meV_per_atom": 92.1, "vibrational_free_energy_meV_per_atom": {"50 K": 92, "100 K": 89, "200 K": 79, "298 K": 62, "600 K": -22, "1000 K": -183}, "vibrational_entropy_J_per_K_mol_atoms": {"50 K": 2.5, "100 K": 6.7, "200 K": 13.7, "298 K": 19.5, "600 K": 32.8, "1000 K": 44.3}, "isochoric_heat_capacity_J_per_K_mol_atoms": {"50 K": 4.3, "100 K": 7.8, "200 K": 12.9, "298 K": 16.3, "600 K": 21.3, "1000 K": 23.4}, "isochoric_specific_heat_at_298_K_J_per_g_K": 0.923, "mean_on_site_force_constant_N_per_m": {"Li": 68, "S": 1344, "O": 422, "F": 215}, "rms_displacement_along_one_axis_at_298_K_Å": null, "rms_displacement_along_one_axis_at_0_K_Å": null, "rms_displacement_by_axis_at_298_K_Å": null}, "structure": {"cell": {"a": 8.436, "b": 7.458, "c": 4.649, "beta": 92.42}, "sites": [["Li", "4g", 0, 0.1929, 0], ["S", "4i", 0.2915, 0, 0.2948], ["O", "4i", 0.1248, 0, 0.1994], ["O", "8j", 0.1267, 0.3361, 0.7642], ["F", "4i", 0.2839, 0, 0.6321]], "relaxed_in": "r²SCAN+rVV10", "starting_structure": "a measured one from the Crystallography Open Database"}, "ground_state": {"method": "r²SCAN+rVV10", "program": "dft", "energy_above_hull_meV_per_atom": 0, "magnetic_order": "none"}, "notes_on_the_results": {"notes": ["For the interpolation, each force constant, apart from the dipoles' part, which is summed by Ewald's method, is shared among its pair's periodic images, with weights that fall as the seventh power of their distance, and the shares are then adjusted to meet Born and Huang's conditions of rotational invariance and zero stress. That leaves the modes at the superlattice's own wavevectors as they were calculated.", "Calculated apart, the lowest mode is 15 cm⁻¹ at q = (1/4, 0, 1/8), where the interpolation gives 15.", "The mode of 15 cm⁻¹ at q = (1, 0, 1/2) is within the calculation's noise of zero, and so might be imaginary.", "The zone's boundary is listed only where a wave doubles the cell. The softest mode there has 64% of its kinetic energy on O and 32% on F.", "A mode at Γ or on the zone's boundary is too soft, beside the calculation's noise, to be sure of its frequency or that it's real, so the displacements are unsettled and may be far off, and the sums at 50 to 200 K are less sure than the rest.", "The dispersion's lines are in the reciprocal axes of the conventional cell, and run from Γ up to the wave that doubles the primitive cell. A point with * is interpolated, which is least sure for the lowest branches, and can make a real mode imaginary, or an imaginary one real. At ζ = 0 the longitudinal modes have their shift for that direction.", "The remaining notes are on the crystal's structure and ground state.", "Its volume ends 10% smaller and its cell's c ends 7% shorter than in the measured structure from which it began. The calculation leaves out thermal and zero-point expansion."]}, "run_times": {"this_property": ["r²SCAN+rVV10 single point, 24 runs (12 atoms): from 8 s (72 k-points) to 13 s (64 k-points) on 4 vCPUs (AMD EPYC), summing to 4.4 min.", "r²SCAN+rVV10 single point, 120 runs: from 6 s (24 atoms, 32 k-points) to 25 s (96 atoms, 9 k-points) on 16 vCPUs (AMD EPYC), summing to 22 min.", "r²SCAN DFPT permittivity and Born charges with their ground state (12 atoms, 64 k-points, further k-points of its own for the field's response): 10 s on 16 vCPUs (AMD EPYC).", "phonopy, phonon spectrum and thermal properties from given force constants (12 atoms): 4 s on 4 vCPUs (AMD EPYC).", "phonopy, phonon spectrum and thermal properties from given force constants (12 atoms): 24 s on 1 vCPU (Intel Xeon).", "phonopy, phonon density of states from given force constants (12 atoms): 9 s on 1 vCPU (Intel Xeon).", "phonopy, phonon dispersion from given force constants (12 atoms): 1 s on 1 vCPU (Intel Xeon).", "Together these used 6.3 vCPU-hours."]}}